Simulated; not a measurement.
{"series": "Selective deposition: each inhibitor on amorphous Al₂O₃ with 7.2 OH per nm²", "what_changes": "the inhibitor", "about": "These values are gathered from the members' own records, and the series may have further members that aren't given here. A pair of members is compared in the methods that have both. The methods disagree on it if two put it in opposite orders, each by more than any stated margin, and it's otherwise too close to tell if one is within that margin. Signs are counted likewise. A percentage is null where the mean size is within the margin. Agreement between methods doesn't show that they're right.", "quantities": [{"quantity": "the whole molecule's adsorption energy, in eV", "methods_and_checks": ["Plane-wave PAW DFT on slabs in the DFT code. Learned potentials proposed the structures, r²SCAN+rVV10 converged them, and any other method is a single point on those. Energies have no zero-point terms. The fastest of the searched reactions is taken for each member, by transition-state theory at 250 °C and 10 Pa, so its sort can change along the series. No rate can exceed the gas's collisions with a site. A star marks what is bound to the surface, and an amorphous face is one small patch, whose sites may not be typical. A product can fall back until its by-product leaves, or until a further step uses it up, which is assumed to take a second. An H atom that splits off an arriving molecule on a metal is assumed not to return. This method's transition states missed our check against measurements: r²SCAN+rVV10 put 18 of 19, mostly of small molecules on silicon and metals, lower against the gas than experiments do, and was off by 0.38 eV on average (76% of their mean size, or 3.7 decades in a rate at 250 °C), and rev-vdW-DF2 by 0.30 eV (59%). A second check judged r²SCAN+rVV10's mean errors by pass marks that we fixed beforehand. Its measurements are mostly of small molecules, and its desorptions mostly of weakly bound ones, near 200 K. The 55 free-energy barriers to desorption from metals were 22% off, mostly too high, which passes, but is no better than guessing one value for all (rev-vdW-DF2 was 30% off, mostly too low, and misses). Without Au and Ag r²SCAN+rVV10's error is 32%, which would miss. The 31 on bare oxides and graphite were 18% off, which passes (rev-vdW-DF2 was 29% off, and misses). The 20 prefactors of desorption were 1.5 decades off, mostly too high, which only just passes, but is no better than guessing one value for all. The 16 free-energy barriers to a first reaction on metals were 26% off, mostly too low, which misses (rev-vdW-DF2 was 26% off, mostly too low, and misses). The 14 free-energy barriers to a layer's decomposition on metals were 51% off, mostly too high, which misses, and is no better than guessing one value for all (rev-vdW-DF2 was 50% off, and misses). The worst was four times too high, in a perfect layer that left its fragments no free site, and 3 more layers gave no value. The 10 chances that a precursor reacts at a collision were 4.2 decades off, too high in 8, which misses, and is no better than guessing one value for all (rev-vdW-DF2 was 4.0 decades off, too high in 8, and misses). About half of those references are our estimates from the dose that saturates a face, whereas the calculation is for its best site. The 12 chances that H₂ or CH₄ reacts at a collision with a metal were 1.6 decades off, too high in 12, which passes (rev-vdW-DF2 was 1.0 decades off, too high in 10, and passes). The 43 full layers' densities were 27% off, which misses. On metals the outcome was right for 42 of 43 molecules that react on heating, and 18 of 27 that leave whole, which misses. Another 5 of its slowest cases hadn't ended. No rate was checked for a precursor of Mo, Ru or Hf, on a native oxide, or for any precursor on a layer. These are calculated steps on ideal slabs, and no forecast of whether or where a film grows, even where the methods agree. A rule that we built on such steps called 22 of 50 published cases of selective deposition rightly (44%), where always saying “no selectivity” gets 25."], "members": [{"member": "APTES [(3-aminopropyl)triethoxysilane]", "note": "The bound molecule comes within 2.9 Å of its periodic image, so its energy includes that contact.", "r²SCAN+rVV10": -2.31, "rev-vdW-DF2": -2.08, "optB88-vdW": -2.49, "HSE06-D3(BJ)": -2.34, "ωB97M-V": -2.4}, {"member": "AcOH [acetic acid]", "note": "One of the face's protons moved to, or well towards, another atom under the bound molecule. The binding includes that, and no barrier to it was searched for.", "r²SCAN+rVV10": -1.5, "rev-vdW-DF2": -1.32, "optB88-vdW": -1.42, "HSE06-D3(BJ)": -1.42, "ωB97M-V": -1.42}, {"member": "BuCCH [1-hexyne]", "note": "One of the face's protons moved to, or well towards, another atom under the bound molecule. The binding includes that, and no barrier to it was searched for.", "r²SCAN+rVV10": -0.87, "rev-vdW-DF2": -0.75, "optB88-vdW": -0.98, "HSE06-D3(BJ)": -0.97}, {"member": "BuCHCH₂ [1-hexene]", "r²SCAN+rVV10": -0.74, "rev-vdW-DF2": -0.68, "optB88-vdW": -0.9, "HSE06-D3(BJ)": -0.85, "ωB97M-V": -0.78}, {"member": "BuNH₂ [butylamine]", "r²SCAN+rVV10": -1.68, "rev-vdW-DF2": -1.57, "optB88-vdW": -1.78, "HSE06-D3(BJ)": -1.69, "ωB97M-V": -1.73}, {"member": "BuPO₃H₂ [butylphosphonic acid]", "r²SCAN+rVV10": -2.61, "rev-vdW-DF2": -2.4, "optB88-vdW": -2.61, "HSE06-D3(BJ)": -2.58, "ωB97M-V": -2.54}, {"member": "CF₃COOH [trifluoroacetic acid]", "r²SCAN+rVV10": -1.4, "rev-vdW-DF2": -1.24, "HSE06-D3(BJ)": -1.27, "ωB97M-V": -1.28}, {"member": "CF₃C₂H₄SH [3,3,3-trifluoropropanethiol]", "r²SCAN+rVV10": -0.99, "rev-vdW-DF2": -0.85, "optB88-vdW": -1.06, "HSE06-D3(BJ)": -0.98, "ωB97M-V": -1.02}, {"member": "C₆H₆ [benzene]", "note": "One of the face's protons moved to, or well towards, another atom under the bound molecule. The binding includes that, and no barrier to it was searched for.", "r²SCAN+rVV10": -0.68, "rev-vdW-DF2": -0.58, "optB88-vdW": -0.76, "HSE06-D3(BJ)": -0.81, "ωB97M-V": -0.72}, {"member": "EtI [iodoethane]", "r²SCAN+rVV10": -0.66, "rev-vdW-DF2": -0.6, "optB88-vdW": -0.76, "HSE06-D3(BJ)": -0.77, "ωB97M-V": -0.71}, {"member": "EtOH [ethanol]", "r²SCAN+rVV10": -1.18, "optB88-vdW": -1.17, "HSE06-D3(BJ)": -1.09}, {"member": "EtSH [ethanethiol]", "r²SCAN+rVV10": -0.85, "rev-vdW-DF2": -0.76, "optB88-vdW": -0.9, "ωB97M-V": -0.86}, {"member": "Et₂S₂ [diethyl disulfide]", "r²SCAN+rVV10": -1.1, "rev-vdW-DF2": -1.02}, {"member": "FC₆H₄NH₂ [4-fluoroaniline]", "r²SCAN+rVV10": -1.45, "rev-vdW-DF2": -1.3, "optB88-vdW": -1.52, "HSE06-D3(BJ)": -1.49, "ωB97M-V": -1.54}, {"member": "HBpin [pinacolborane]", "note": "One of the face's protons moved to, or well towards, another atom under the bound molecule. The binding includes that, and no barrier to it was searched for.", "r²SCAN+rVV10": -1.32, "rev-vdW-DF2": -1.08, "optB88-vdW": -1.29, "HSE06-D3(BJ)": -1.4}, {"member": "HCOOH [formic acid]", "note": "One of the face's protons moved to, or well towards, another atom under the bound molecule. The binding includes that, and no barrier to it was searched for.", "r²SCAN+rVV10": -1.32, "optB88-vdW": -1.24, "HSE06-D3(BJ)": -1.27}, {"member": "Hacac [acetylacetone (enol)]", "r²SCAN+rVV10": -1.44, "rev-vdW-DF2": -1.28, "optB88-vdW": -1.52, "ωB97M-V": -1.5}, {"member": "HexSH [hexanethiol]", "note": "The bound molecule comes within 2.5 Å of its periodic image, so its energy includes that contact.", "r²SCAN+rVV10": -1.18, "rev-vdW-DF2": -1.08, "optB88-vdW": -1.34, "HSE06-D3(BJ)": -1.28}, {"member": "Hhfac [hexafluoroacetylacetone (enol)]", "rev-vdW-DF2": -1.18, "optB88-vdW": -1.42, "HSE06-D3(BJ)": -1.2, "ωB97M-V": -1.29}, {"member": "Hthd [2,2,6,6-tetramethyl-3,5-heptanedione (enol)]", "note": "Its cell is the wider one.", "r²SCAN+rVV10": -1.47, "rev-vdW-DF2": -1.27, "HSE06-D3(BJ)": -1.46}, {"member": "IMe [1,3-dimethylimidazol-2-ylidene]", "r²SCAN+rVV10": -1.89, "rev-vdW-DF2": -1.8, "optB88-vdW": -1.99, "HSE06-D3(BJ)": -1.88, "ωB97M-V": -1.93}, {"member": "IiPr [1,3-diisopropylimidazol-2-ylidene]", "note": "Its cell is the wider one.", "r²SCAN+rVV10": -2.09, "rev-vdW-DF2": -1.98, "optB88-vdW": -2.28, "HSE06-D3(BJ)": -2.13, "ωB97M-V": -2.15}, {"member": "MeSH [methanethiol]", "r²SCAN+rVV10": -0.8, "rev-vdW-DF2": -0.73}, {"member": "MeSO₃H [methanesulfonic acid]", "r²SCAN+rVV10": -1.47, "rev-vdW-DF2": -1.33, "HSE06-D3(BJ)": -1.45, "ωB97M-V": -1.41}, {"member": "NMe₃ [trimethylamine]", "r²SCAN+rVV10": -1.41, "rev-vdW-DF2": -1.3, "optB88-vdW": -1.47, "HSE06-D3(BJ)": -1.35, "ωB97M-V": -1.5}, {"member": "OctSH [1-octanethiol]", "note": "Its cell is the wider one.", "r²SCAN+rVV10": -1.32, "rev-vdW-DF2": -1.17, "optB88-vdW": -1.5, "HSE06-D3(BJ)": -1.41, "ωB97M-V": -1.38}, {"member": "PhCOOH [benzoic acid]", "note": "One of the face's protons moved to, or well towards, another atom under the bound molecule. The binding includes that, and no barrier to it was searched for.", "r²SCAN+rVV10": -1.67, "rev-vdW-DF2": -1.47, "optB88-vdW": -1.62, "HSE06-D3(BJ)": -1.62, "ωB97M-V": -1.61}, {"member": "PhNMe₂ [N,N-dimethylaniline]", "r²SCAN+rVV10": -1.4, "optB88-vdW": -1.54, "ωB97M-V": -1.58}, {"member": "PhPO₃H₂ [phenylphosphonic acid]", "note": "One of the face's protons moved to, or well towards, another atom under the bound molecule. The binding includes that, and no barrier to it was searched for.", "r²SCAN+rVV10": -2.56, "rev-vdW-DF2": -2.33, "optB88-vdW": -2.46, "HSE06-D3(BJ)": -2.55, "ωB97M-V": -2.46}, {"member": "PhSH [benzenethiol]", "r²SCAN+rVV10": -1.07, "rev-vdW-DF2": -0.98, "optB88-vdW": -1.18, "HSE06-D3(BJ)": -1.21, "ωB97M-V": -1.13}, {"member": "Si(nBu)(OH)₃ [butyltrihydroxysilane]", "rev-vdW-DF2": -1.86, "optB88-vdW": -2.11, "ωB97M-V": -2.02}, {"member": "Si(nPr)Cl₃ [trichloro(propyl)silane]", "note": "One of the face's protons moved to, or well towards, another atom under the bound molecule. The binding includes that, and no barrier to it was searched for.", "r²SCAN+rVV10": -0.95, "rev-vdW-DF2": -0.7, "HSE06-D3(BJ)": -1.08, "ωB97M-V": -1.09}, {"member": "SiH₃(nBu) [butylsilane]", "note": "One of the face's protons moved to, or well towards, another atom under the bound molecule. The binding includes that, and no barrier to it was searched for.", "r²SCAN+rVV10": -0.78, "rev-vdW-DF2": -0.66, "HSE06-D3(BJ)": -0.9, "ωB97M-V": -0.88}, {"member": "SiMe₂(C₂H₄CF₃)(NMe₂) [(dimethylamino)dimethyl(3,3,3-trifluoropropyl)silane]", "r²SCAN+rVV10": -1.45, "rev-vdW-DF2": -1.22, "optB88-vdW": -1.58, "HSE06-D3(BJ)": -1.34}, {"member": "SiMe₂(NMe₂)₂ [bis(dimethylamino)dimethylsilane]", "r²SCAN+rVV10": -1.41, "optB88-vdW": -1.57, "HSE06-D3(BJ)": -1.4, "ωB97M-V": -1.52}, {"member": "SiMe₂(nBu)(NMe₂) [butyl(dimethylamino)dimethylsilane]", "note": "Its cell is the wider one.", "r²SCAN+rVV10": -1.42, "rev-vdW-DF2": -1.25, "HSE06-D3(BJ)": -1.47, "ωB97M-V": -1.57}, {"member": "SiMe₂(nOct)(NMe₂) [(dimethylamino)dimethyl(octyl)silane]", "note": "Its cell is the wider one. The bound molecule comes within 2.6 Å of its periodic image, so its energy includes that contact.", "r²SCAN+rVV10": -1.76, "optB88-vdW": -2.0, "HSE06-D3(BJ)": -1.79, "ωB97M-V": -1.96}, {"member": "SiMe₂(tBu)(NMe₂) [(tert-butyl)(dimethylamino)dimethylsilane]", "r²SCAN+rVV10": -1.08, "rev-vdW-DF2": -0.99, "optB88-vdW": -1.25, "ωB97M-V": -1.1}, {"member": "SiMe₂Cl₂ [dichlorodimethylsilane]", "rev-vdW-DF2": -0.8, "optB88-vdW": -0.99, "HSE06-D3(BJ)": -0.99, "ωB97M-V": -0.95}, {"member": "SiMe₃(NEt₂) [(diethylamino)trimethylsilane]", "r²SCAN+rVV10": -1.09, "rev-vdW-DF2": -1.0, "optB88-vdW": -1.27, "ωB97M-V": -1.11}, {"member": "SiMe₃(NHSiMe₃) [hexamethyldisilazane]", "r²SCAN+rVV10": -1.09, "rev-vdW-DF2": -0.95, "optB88-vdW": -1.25, "HSE06-D3(BJ)": -1.24}, {"member": "SiMe₃(NMe₂) [(dimethylamino)trimethylsilane]", "r²SCAN+rVV10": -1.18, "optB88-vdW": -1.27, "ωB97M-V": -1.3}, {"member": "SiMe₃(OMe) [methoxytrimethylsilane]", "rev-vdW-DF2": -1.05, "optB88-vdW": -1.27, "HSE06-D3(BJ)": -1.17, "ωB97M-V": -1.28}, {"member": "SiMe₃Cl [chlorotrimethylsilane]", "r²SCAN+rVV10": -0.7, "rev-vdW-DF2": -0.66, "optB88-vdW": -0.85, "HSE06-D3(BJ)": -0.85, "ωB97M-V": -0.75}, {"member": "SiPh(OMe)₃ [trimethoxy(phenyl)silane]", "note": "Its cell is the wider one.", "r²SCAN+rVV10": -1.67, "rev-vdW-DF2": -1.48, "optB88-vdW": -1.83, "HSE06-D3(BJ)": -1.7, "ωB97M-V": -1.79}, {"member": "acetone", "note": "One of the face's protons moved to, or well towards, another atom under the bound molecule. The binding includes that, and no barrier to it was searched for.", "r²SCAN+rVV10": -1.18, "rev-vdW-DF2": -1.03, "HSE06-D3(BJ)": -1.11}, {"member": "aniline", "r²SCAN+rVV10": -1.44, "rev-vdW-DF2": -1.32, "optB88-vdW": -1.52, "ωB97M-V": -1.55}, {"member": "benzaldehyde", "r²SCAN+rVV10": -1.22, "rev-vdW-DF2": -1.08, "optB88-vdW": -1.3, "HSE06-D3(BJ)": -1.21}, {"member": "ethanedithiol [1,2-ethanedithiol]", "r²SCAN+rVV10": -1.06, "rev-vdW-DF2": -0.99, "optB88-vdW": -1.11, "HSE06-D3(BJ)": -1.11, "ωB97M-V": -0.97}, {"member": "hexyne [3-hexyne]", "note": "One of the face's protons moved to, or well towards, another atom under the bound molecule. The binding includes that, and no barrier to it was searched for.", "r²SCAN+rVV10": -0.84, "rev-vdW-DF2": -0.7, "optB88-vdW": -0.9, "HSE06-D3(BJ)": -0.88, "ωB97M-V": -0.85}, {"member": "iPrOH [isopropanol]", "r²SCAN+rVV10": -1.24, "rev-vdW-DF2": -1.11}, {"member": "imidazole", "r²SCAN+rVV10": -1.55, "rev-vdW-DF2": -1.46, "optB88-vdW": -1.58, "HSE06-D3(BJ)": -1.52}, {"member": "nPrCOOH [butanoic acid]", "rev-vdW-DF2": -1.4, "HSE06-D3(BJ)": -1.5, "ωB97M-V": -1.49}, {"member": "phenol", "note": "One of the face's protons moved to, or well towards, another atom under the bound molecule. The binding includes that, and no barrier to it was searched for.", "r²SCAN+rVV10": -1.33, "rev-vdW-DF2": -1.18, "ωB97M-V": -1.3}, {"member": "pyridine", "note": "One of the face's protons moved to, or well towards, another atom under the bound molecule. The binding includes that, and no barrier to it was searched for.", "r²SCAN+rVV10": -1.47, "rev-vdW-DF2": -1.34, "optB88-vdW": -1.48, "HSE06-D3(BJ)": -1.47, "ωB97M-V": -1.49}, {"member": "tBuCOOH [pivalic acid]", "note": "One of the face's protons moved to, or well towards, another atom under the bound molecule. The binding includes that, and no barrier to it was searched for.", "r²SCAN+rVV10": -1.61, "optB88-vdW": -1.57, "ωB97M-V": -1.54}, {"member": "thiophene", "note": "One of the face's protons moved to, or well towards, another atom under the bound molecule. The binding includes that, and no barrier to it was searched for.", "r²SCAN+rVV10": -0.73, "rev-vdW-DF2": -0.65, "optB88-vdW": -0.8, "ωB97M-V": -0.77}]}, {"quantity": "the energy of the fastest reaction's top, from the reactants, in eV", "methods_and_checks": ["Plane-wave PAW DFT on slabs in the DFT code. Learned potentials proposed the structures, r²SCAN+rVV10 converged them, and any other method is a single point on those. Energies have no zero-point terms. The fastest of the searched reactions is taken for each member, by transition-state theory at 250 °C and 10 Pa, so its sort can change along the series. No rate can exceed the gas's collisions with a site. A star marks what is bound to the surface, and an amorphous face is one small patch, whose sites may not be typical. A product can fall back until its by-product leaves, or until a further step uses it up, which is assumed to take a second. An H atom that splits off an arriving molecule on a metal is assumed not to return. This method's transition states missed our check against measurements: r²SCAN+rVV10 put 18 of 19, mostly of small molecules on silicon and metals, lower against the gas than experiments do, and was off by 0.38 eV on average (76% of their mean size, or 3.7 decades in a rate at 250 °C), and rev-vdW-DF2 by 0.30 eV (59%). A second check judged r²SCAN+rVV10's mean errors by pass marks that we fixed beforehand. Its measurements are mostly of small molecules, and its desorptions mostly of weakly bound ones, near 200 K. The 55 free-energy barriers to desorption from metals were 22% off, mostly too high, which passes, but is no better than guessing one value for all (rev-vdW-DF2 was 30% off, mostly too low, and misses). Without Au and Ag r²SCAN+rVV10's error is 32%, which would miss. The 31 on bare oxides and graphite were 18% off, which passes (rev-vdW-DF2 was 29% off, and misses). The 20 prefactors of desorption were 1.5 decades off, mostly too high, which only just passes, but is no better than guessing one value for all. The 16 free-energy barriers to a first reaction on metals were 26% off, mostly too low, which misses (rev-vdW-DF2 was 26% off, mostly too low, and misses). The 14 free-energy barriers to a layer's decomposition on metals were 51% off, mostly too high, which misses, and is no better than guessing one value for all (rev-vdW-DF2 was 50% off, and misses). The worst was four times too high, in a perfect layer that left its fragments no free site, and 3 more layers gave no value. The 10 chances that a precursor reacts at a collision were 4.2 decades off, too high in 8, which misses, and is no better than guessing one value for all (rev-vdW-DF2 was 4.0 decades off, too high in 8, and misses). About half of those references are our estimates from the dose that saturates a face, whereas the calculation is for its best site. The 12 chances that H₂ or CH₄ reacts at a collision with a metal were 1.6 decades off, too high in 12, which passes (rev-vdW-DF2 was 1.0 decades off, too high in 10, and passes). The 43 full layers' densities were 27% off, which misses. On metals the outcome was right for 42 of 43 molecules that react on heating, and 18 of 27 that leave whole, which misses. Another 5 of its slowest cases hadn't ended. No rate was checked for a precursor of Mo, Ru or Hf, on a native oxide, or for any precursor on a layer. These are calculated steps on ideal slabs, and no forecast of whether or where a film grows, even where the methods agree. A rule that we built on such steps called 22 of 50 published cases of selective deposition rightly (44%), where always saying “no selectivity” gets 25."], "members": [{"member": "APTES [(3-aminopropyl)triethoxysilane]", "note": "O–H* + APTES → O–Si(OEt)₂(C₃H₈N)* + EtOH. The bound molecule comes within 2.9 Å of its periodic image, so its energy includes that contact.", "rev-vdW-DF2": -0.86, "optB88-vdW": -1.18, "HSE06-D3(BJ)": -1.05, "ωB97M-V": -1.0}, {"member": "AcOH [acetic acid]", "note": "OH* + AcOH → OAc* + H₂O. In r²SCAN+rVV10 its products lie 0.27 eV above that top, which can matter more to its rate. One of the face's protons moved to, or well towards, another atom under the bound molecule. The binding includes that, and no barrier to it was searched for.", "r²SCAN+rVV10": -0.9, "HSE06-D3(BJ)": -0.87, "ωB97M-V": -0.85}, {"member": "BuCCH [1-hexyne]", "note": "O–H* + BuCCH → O–(BuCCH·H)*. Another reaction is quicker, but mostly turns back (OH* + BuCCH → C₆H₉* + H₂O). One of the face's protons moved to, or well towards, another atom under the bound molecule. The binding includes that, and no barrier to it was searched for.", "r²SCAN+rVV10": 0.53, "rev-vdW-DF2": 0.58, "optB88-vdW": 0.45, "HSE06-D3(BJ)": 0.58, "ωB97M-V": 0.78}, {"member": "BuCHCH₂ [1-hexene]", "note": "O–H* + BuCHCH₂ → O–(BuCHCH₂·H)*.", "r²SCAN+rVV10": 0.74, "rev-vdW-DF2": 0.76, "optB88-vdW": 0.59, "HSE06-D3(BJ)": 0.86, "ωB97M-V": 1.05}, {"member": "BuNH₂ [butylamine]", "note": "OH* + BuNH₂ → C₄H₁₀N* + H₂O. In r²SCAN+rVV10 its products lie 0.49 eV above that top, which can matter more to its rate. Another reaction is quicker, but mostly turns back (BuNH₂ → C₄H₁₀N* + H*, by N–H scission).", "r²SCAN+rVV10": 0.02, "rev-vdW-DF2": 0.06, "optB88-vdW": -0.09, "HSE06-D3(BJ)": 0.0, "ωB97M-V": 0.06}, {"member": "BuPO₃H₂ [butylphosphonic acid]", "note": "OH* + BuPO₃H₂ → O₂P(OH)Bu* + H₂O. In r²SCAN+rVV10 its products lie 0.72 eV above that top, which can matter more to its rate.", "r²SCAN+rVV10": -2.12, "optB88-vdW": -2.11, "HSE06-D3(BJ)": -2.12, "ωB97M-V": -2.13}, {"member": "CF₃COOH [trifluoroacetic acid]", "note": "OH* + CF₃COOH → O₂CCF₃* + H₂O. One of its bonds parts where no saddle was located, so its saddle is that of another stage. In r²SCAN+rVV10 its products lie 1.09 eV above that top, which can matter more to its rate.", "rev-vdW-DF2": -1.12, "optB88-vdW": -1.24, "HSE06-D3(BJ)": -1.25, "ωB97M-V": -1.35}, {"member": "CF₃C₂H₄SH [3,3,3-trifluoropropanethiol]", "note": "OH* + CF₃C₂H₄SH → C₃H₄F₃S* + H₂O.", "r²SCAN+rVV10": -0.12, "rev-vdW-DF2": 0.03, "optB88-vdW": -0.12, "HSE06-D3(BJ)": -0.09, "ωB97M-V": -0.05}, {"member": "EtI [iodoethane]", "note": "O–H* + EtI → O–C₂H₅* + HI.", "r²SCAN+rVV10": 0.2, "optB88-vdW": 0.13, "HSE06-D3(BJ)": 0.15, "ωB97M-V": 0.27}, {"member": "EtOH [ethanol]", "note": "OH* + EtOH → OEt* + H₂O. Another reaction is quicker, but mostly turns back (EtOH → OEt* + H*, by O–H scission).", "r²SCAN+rVV10": -0.21, "rev-vdW-DF2": -0.12, "optB88-vdW": -0.25, "HSE06-D3(BJ)": -0.14, "ωB97M-V": -0.13}, {"member": "EtSH [ethanethiol]", "note": "OH* + EtSH → SEt* + H₂O. Another reaction is quicker, but mostly turns back (EtSH → SEt* + H*, by S–H scission).", "r²SCAN+rVV10": 0.14, "rev-vdW-DF2": 0.21, "optB88-vdW": 0.15, "HSE06-D3(BJ)": 0.12, "ωB97M-V": 0.27}, {"member": "FC₆H₄NH₂ [4-fluoroaniline]", "note": "OH* + FC₆H₄NH₂ → C₆H₅FN* + H₂O. Another reaction is quicker, but mostly turns back (FC₆H₄NH₂ → C₆H₅FN* + H*, by N–H scission).", "r²SCAN+rVV10": 0.12, "rev-vdW-DF2": 0.21, "optB88-vdW": 0.02, "HSE06-D3(BJ)": 0.08, "ωB97M-V": 0.16}, {"member": "HBpin [pinacolborane]", "note": "O–H* + HBpin → O–B(pin)* + H₂. One of the face's protons moved to, or well towards, another atom under the bound molecule. The binding includes that, and no barrier to it was searched for.", "rev-vdW-DF2": -0.35, "optB88-vdW": -0.47, "HSE06-D3(BJ)": -0.52, "ωB97M-V": -0.3}, {"member": "HCOOH [formic acid]", "note": "OH* + HCOOH → O₂CH* + H₂O. In r²SCAN+rVV10 its products lie 1.02 eV above that top, which can matter more to its rate. One of the face's protons moved to, or well towards, another atom under the bound molecule. The binding includes that, and no barrier to it was searched for.", "rev-vdW-DF2": -1.0, "optB88-vdW": -1.09, "HSE06-D3(BJ)": -1.07}, {"member": "Hacac [acetylacetone (enol)]", "note": "OH* + Hacac → acac* + H₂O. In r²SCAN+rVV10 its products lie 0.58 eV above that top, which can matter more to its rate.", "r²SCAN+rVV10": -0.85, "rev-vdW-DF2": -0.66, "optB88-vdW": -0.87, "HSE06-D3(BJ)": -0.76}, {"member": "HexSH [hexanethiol]", "note": "OH* + HexSH → C₆H₁₃S* + H₂O. Its top is the highest structure on the lowest way through all that DFT's search calculated, and may be no true saddle. Another reaction is quicker, but mostly turns back (HexSH → C₆H₁₃S* + H*, by S–H scission). The bound molecule comes within 2.5 Å of its periodic image, so its energy includes that contact.", "r²SCAN+rVV10": -0.27, "rev-vdW-DF2": -0.16, "optB88-vdW": -0.34, "HSE06-D3(BJ)": -0.34, "ωB97M-V": -0.17}, {"member": "Hhfac [hexafluoroacetylacetone (enol)]", "note": "OH* + Hhfac → hfac* + H₂O. In r²SCAN+rVV10 its products lie 0.59 eV above that top, which can matter more to its rate.", "rev-vdW-DF2": -0.98, "optB88-vdW": -1.2, "HSE06-D3(BJ)": -1.02, "ωB97M-V": -1.18}, {"member": "Hthd [2,2,6,6-tetramethyl-3,5-heptanedione (enol)]", "note": "OH* + Hthd → thd* + H₂O. In r²SCAN+rVV10 its products lie 0.45 eV above that top, which can matter more to its rate. Its cell is the wider one.", "r²SCAN+rVV10": -0.97, "rev-vdW-DF2": -0.77, "optB88-vdW": -1.07, "HSE06-D3(BJ)": -0.9, "ωB97M-V": -1.03}, {"member": "IMe [1,3-dimethylimidazol-2-ylidene]", "note": "O–H* + IMe → O* and (IMe·H)*. A path with no barrier was found."}, {"member": "IiPr [1,3-diisopropylimidazol-2-ylidene]", "note": "O–H* + IiPr → O* and (IiPr·H)*. A path with no barrier was found. Its cell is the wider one."}, {"member": "MeSH [methanethiol]", "note": "OH* + MeSH → SMe* + H₂O. The path rises to its products with no saddle. Another reaction is quicker, but mostly turns back (MeSH → SMe* + H*, by S–H scission)."}, {"member": "MeSO₃H [methanesulfonic acid]", "note": "OH* + MeSO₃H → O₃SMe* + H₂O.", "optB88-vdW": -1.31, "ωB97M-V": -1.46}, {"member": "OctSH [1-octanethiol]", "note": "OH* + OctSH → C₈H₁₇S* + H₂O. Another reaction is quicker, but mostly turns back (OctSH → C₈H₁₇S* + H*, by S–H scission). Its cell is the wider one.", "r²SCAN+rVV10": -0.21, "rev-vdW-DF2": -0.08, "optB88-vdW": -0.32, "HSE06-D3(BJ)": -0.28, "ωB97M-V": -0.12}, {"member": "PhCOOH [benzoic acid]", "note": "OH* + PhCOOH → C₇H₅O₂* + H₂O. Its top has no imaginary vibration among the atoms that were moved, so it's very flat, or needs more of the face to move. In r²SCAN+rVV10 its products lie 0.38 eV above that top, which can matter more to its rate. One of the face's protons moved to, or well towards, another atom under the bound molecule. The binding includes that, and no barrier to it was searched for.", "r²SCAN+rVV10": -1.18, "rev-vdW-DF2": -1.02, "optB88-vdW": -1.21, "HSE06-D3(BJ)": -1.18}, {"member": "PhPO₃H₂ [phenylphosphonic acid]", "note": "PhPO₃H₂ → PC₆H₆O₃* + H*. A path with no barrier was found. One of the face's protons moved to, or well towards, another atom under the bound molecule. The binding includes that, and no barrier to it was searched for."}, {"member": "PhSH [benzenethiol]", "note": "OH* + PhSH → SPh* + H₂O. In r²SCAN+rVV10 its products lie 0.32 eV above that top, which can matter more to its rate.", "r²SCAN+rVV10": -0.31, "optB88-vdW": -0.32, "HSE06-D3(BJ)": -0.41, "ωB97M-V": -0.29}, {"member": "Si(nBu)(OH)₃ [butyltrihydroxysilane]", "note": "O–H* + Si(nBu)(OH)₃ → O–Si(nBu)(OH)₂* + H₂O. One of its bonds parts where no saddle was located, so its saddle is that of another stage. Its top is that of an earlier step, on the one way that DFT traced back from its path's start, and another way might be lower. Another reaction is quicker, but mostly turns back (Si(nBu)(OH)₃ → C₄H₁₁O₃Si* + H*, by O–H scission).", "r²SCAN+rVV10": -0.85, "rev-vdW-DF2": -0.64, "optB88-vdW": -0.84, "HSE06-D3(BJ)": -0.8, "ωB97M-V": -0.75}, {"member": "Si(nPr)Cl₃ [trichloro(propyl)silane]", "note": "O–H* + Si(nPr)Cl₃ → O–Si(nPr)Cl₂* + HCl. Its path starts from a form in which the molecule has made a five-fold adduct. The one way there that DFT traced has a saddle above the rest of its path, at about -0.55 eV in r²SCAN+rVV10. The bound molecule lies behind that too, so it counts in the rate from the gas, but not in the barrier from there. Another way might be lower. One of the face's protons moved to, or well towards, another atom under the bound molecule. The binding includes that, and no barrier to it was searched for.", "r²SCAN+rVV10": -0.78, "rev-vdW-DF2": -0.57, "optB88-vdW": -0.78, "HSE06-D3(BJ)": -0.9, "ωB97M-V": -0.82}, {"member": "SiH₃(nBu) [butylsilane]", "note": "O–H* + SiH₃(nBu) → O–SiH₂(nBu)* + H₂. One of the face's protons moved to, or well towards, another atom under the bound molecule. The binding includes that, and no barrier to it was searched for.", "r²SCAN+rVV10": 0.02, "optB88-vdW": 0.1, "HSE06-D3(BJ)": -0.01}, {"member": "SiMe₂(C₂H₄CF₃)(NMe₂) [(dimethylamino)dimethyl(3,3,3-trifluoropropyl)silane]", "note": "O–H* + SiMe₂(C₂H₄CF₃)(NMe₂) → O–SiMe₂(C₂H₄CF₃)* + HNMe₂. A stretch of its way has no located saddle, and a higher one may lie there. One of its bonds parts where no saddle was located, so its saddle is that of another stage.", "r²SCAN+rVV10": -0.67, "rev-vdW-DF2": -0.47, "HSE06-D3(BJ)": -0.54, "ωB97M-V": -0.72}, {"member": "SiMe₂(NMe₂)₂ [bis(dimethylamino)dimethylsilane]", "note": "O–H* + SiMe₂(NMe₂)₂ → O–SiMe₂(NMe₂)* + HNMe₂.", "rev-vdW-DF2": -0.45, "optB88-vdW": -0.68, "HSE06-D3(BJ)": -0.42, "ωB97M-V": -0.51}, {"member": "SiMe₂(nBu)(NMe₂) [butyl(dimethylamino)dimethylsilane]", "note": "O–H* + SiMe₂(nBu)(NMe₂) → O–SiMe₂(nBu)* + HNMe₂. Another proposed path, which might be lower, came to nothing in DFT. Its cell is the wider one.", "r²SCAN+rVV10": -0.43, "rev-vdW-DF2": -0.31, "optB88-vdW": -0.59, "HSE06-D3(BJ)": -0.46, "ωB97M-V": -0.46}, {"member": "SiMe₂(nOct)(NMe₂) [(dimethylamino)dimethyl(octyl)silane]", "note": "O–H* + SiMe₂(nOct)(NMe₂) → O–SiMe₂(nOct)* + HNMe₂. Another proposed path, which might be lower, came to nothing in DFT. Its cell is the wider one. The bound molecule comes within 2.6 Å of its periodic image, so its energy includes that contact.", "r²SCAN+rVV10": -0.58, "rev-vdW-DF2": -0.44, "HSE06-D3(BJ)": -0.62, "ωB97M-V": -0.62}, {"member": "SiMe₂(tBu)(NMe₂) [(tert-butyl)(dimethylamino)dimethylsilane]", "note": "O–H* + SiMe₂(tBu)(NMe₂) → O–SiMe₂(tBu)* + HNMe₂. Its saddle is very loose, or another motion's.", "r²SCAN+rVV10": 0.13, "optB88-vdW": -0.05, "HSE06-D3(BJ)": 0.15, "ωB97M-V": 0.07}, {"member": "SiMe₂Cl₂ [dichlorodimethylsilane]", "note": "O–H* + SiMe₂Cl₂ → O–SiMe₂Cl* + HCl. Its path starts from a form in which the molecule has made a five-fold adduct. The one way there that DFT traced has a saddle above the rest of its path, at about -0.26 eV in r²SCAN+rVV10. The bound molecule lies behind that too, so it counts in the rate from the gas, but not in the barrier from there. Another way might be lower. In r²SCAN+rVV10 its products lie 0.32 eV above that top, which can matter more to its rate.", "rev-vdW-DF2": -0.77, "optB88-vdW": -0.97, "HSE06-D3(BJ)": -0.95, "ωB97M-V": -0.95}, {"member": "SiMe₃(NEt₂) [(diethylamino)trimethylsilane]", "note": "O–H* + SiMe₃(NEt₂) → O–SiMe₃* + HNEt₂.", "rev-vdW-DF2": -0.13, "optB88-vdW": -0.37, "HSE06-D3(BJ)": -0.21, "ωB97M-V": -0.28}, {"member": "SiMe₃(NHSiMe₃) [hexamethyldisilazane]", "note": "O–H* + SiMe₃(NHSiMe₃) → O–SiMe₃* + SiMe₃(NH₂). Another proposed path, which might be lower, came to nothing in DFT.", "r²SCAN+rVV10": 0.03, "rev-vdW-DF2": 0.14, "optB88-vdW": -0.17, "HSE06-D3(BJ)": -0.03, "ωB97M-V": -0.02}, {"member": "SiMe₃(NMe₂) [(dimethylamino)trimethylsilane]", "note": "O–H* + SiMe₃(NMe₂) → O–SiMe₃* + HNMe₂. Its saddle is very loose, or another motion's.", "r²SCAN+rVV10": -0.39, "rev-vdW-DF2": -0.3, "optB88-vdW": -0.51, "HSE06-D3(BJ)": -0.37, "ωB97M-V": -0.43}, {"member": "SiMe₃(OMe) [methoxytrimethylsilane]", "note": "O–H* + SiMe₃(OMe) → O–SiMe₃* + MeOH. Another reaction is quicker, but mostly turns back (SiMe₃(OMe) → SiMe₃* + OMe*).", "r²SCAN+rVV10": 0.15, "rev-vdW-DF2": 0.33, "optB88-vdW": 0.08, "HSE06-D3(BJ)": 0.13, "ωB97M-V": 0.09}, {"member": "SiMe₃Cl [chlorotrimethylsilane]", "note": "O–H* + SiMe₃Cl → O–SiMe₃* + HCl.", "r²SCAN+rVV10": -0.32, "rev-vdW-DF2": -0.17, "optB88-vdW": -0.37, "HSE06-D3(BJ)": -0.4, "ωB97M-V": -0.25}, {"member": "SiPh(OMe)₃ [trimethoxy(phenyl)silane]", "note": "O–H* + SiPh(OMe)₃ → O–SiPh(OMe)₂* + MeOH. Its saddle is DFT's version of a proposed path's top, and wasn't joined to the reactants and the product, so a higher one may lie on the way. Another reaction is quicker, but mostly turns back (SiPh(OMe)₃ → SiPh(OMe)₂* + OMe*, with one of the face's OH pulled off it and onto the Si, so that the unit has no bond to the face). Its cell is the wider one.", "r²SCAN+rVV10": -0.53, "rev-vdW-DF2": -0.34, "optB88-vdW": -0.61, "HSE06-D3(BJ)": -0.53, "ωB97M-V": -0.6}, {"member": "acetone", "note": "acetone → acetone*, bound by its C and its O, with one of the face's OH pulled off it and onto the C in the product's settled form. Another reaction is quicker, but mostly turns back (acetone → C₃H₅O* + H*, as an enolate). One of the face's protons moved to, or well towards, another atom under the bound molecule. The binding includes that, and no barrier to it was searched for.", "r²SCAN+rVV10": -0.09, "rev-vdW-DF2": 0.07, "optB88-vdW": -0.02, "HSE06-D3(BJ)": 0.05, "ωB97M-V": 0.04}, {"member": "aniline", "note": "OH* + aniline → NHPh* + H₂O. Another reaction is quicker, but mostly turns back (aniline → NHPh* + H*, by N–H scission).", "r²SCAN+rVV10": 0.12, "rev-vdW-DF2": 0.23, "optB88-vdW": 0.08, "HSE06-D3(BJ)": 0.09, "ωB97M-V": 0.2}, {"member": "benzaldehyde", "note": "O–H* + benzaldehyde → O–(benzaldehyde·H)*. A path with no barrier was found. Its path starts from a shallow minimum 1.08 eV above the bound molecule in r²SCAN+rVV10, so a molecule that has settled needs at least that much."}, {"member": "ethanedithiol [1,2-ethanedithiol]", "note": "OH* + ethanedithiol → C₂H₅S₂* + H₂O. In r²SCAN+rVV10 its products lie 0.34 eV above that top, which can matter more to its rate.", "r²SCAN+rVV10": -0.54, "rev-vdW-DF2": -0.46, "optB88-vdW": -0.53, "HSE06-D3(BJ)": -0.6, "ωB97M-V": -0.4}, {"member": "hexyne [3-hexyne]", "note": "O–H* + hexyne → O–(hexyne·H)*. Another proposed path, which might be lower, came to nothing in DFT. One of the face's protons moved to, or well towards, another atom under the bound molecule. The binding includes that, and no barrier to it was searched for.", "rev-vdW-DF2": 0.9, "HSE06-D3(BJ)": 1.06, "ωB97M-V": 1.29}, {"member": "iPrOH [isopropanol]", "note": "OH* + iPrOH → OiPr* + H₂O. Another reaction is quicker, but mostly turns back (iPrOH → OiPr* + H*, by O–H scission).", "rev-vdW-DF2": -0.14, "optB88-vdW": -0.29, "HSE06-D3(BJ)": -0.17, "ωB97M-V": -0.16}, {"member": "imidazole", "note": "OH* + imidazole → N₂C₃H₃* + H₂O. In r²SCAN+rVV10 its products lie 1.02 eV above that top, which can matter more to its rate.", "r²SCAN+rVV10": -0.09, "rev-vdW-DF2": 0.08, "optB88-vdW": -0.03, "HSE06-D3(BJ)": -0.09, "ωB97M-V": -0.05}, {"member": "nPrCOOH [butanoic acid]", "note": "OH* + nPrCOOH → C₄H₇O₂* + H₂O. In r²SCAN+rVV10 its products lie 0.24 eV above that top, which can matter more to its rate.", "r²SCAN+rVV10": -1.0, "rev-vdW-DF2": -0.88, "HSE06-D3(BJ)": -0.98, "ωB97M-V": -0.97}, {"member": "phenol", "note": "OH* + phenol → OPh* + H₂O. One of the face's protons moved to, or well towards, another atom under the bound molecule. The binding includes that, and no barrier to it was searched for.", "r²SCAN+rVV10": -0.48, "rev-vdW-DF2": -0.36, "optB88-vdW": -0.51, "HSE06-D3(BJ)": -0.45, "ωB97M-V": -0.43}]}, {"quantity": "the fastest reaction's barrier from the bound molecule, in eV"}, {"quantity": "the fastest reaction's effective free-energy barrier G at 250 °C and 10 Pa, in eV, such that its rate for a site is (kT/h) exp(−G/kT)", "methods_and_checks": ["Plane-wave PAW DFT on slabs in the DFT code. Learned potentials proposed the structures, r²SCAN+rVV10 converged them, and any other method is a single point on those. Energies have no zero-point terms. The fastest of the searched reactions is taken for each member, by transition-state theory at 250 °C and 10 Pa, so its sort can change along the series. No rate can exceed the gas's collisions with a site. A star marks what is bound to the surface, and an amorphous face is one small patch, whose sites may not be typical. A product can fall back until its by-product leaves, or until a further step uses it up, which is assumed to take a second. An H atom that splits off an arriving molecule on a metal is assumed not to return. This method's transition states missed our check against measurements: r²SCAN+rVV10 put 18 of 19, mostly of small molecules on silicon and metals, lower against the gas than experiments do, and was off by 0.38 eV on average (76% of their mean size, or 3.7 decades in a rate at 250 °C), and rev-vdW-DF2 by 0.30 eV (59%). A second check judged r²SCAN+rVV10's mean errors by pass marks that we fixed beforehand. Its measurements are mostly of small molecules, and its desorptions mostly of weakly bound ones, near 200 K. The 55 free-energy barriers to desorption from metals were 22% off, mostly too high, which passes, but is no better than guessing one value for all (rev-vdW-DF2 was 30% off, mostly too low, and misses). Without Au and Ag r²SCAN+rVV10's error is 32%, which would miss. The 31 on bare oxides and graphite were 18% off, which passes (rev-vdW-DF2 was 29% off, and misses). The 20 prefactors of desorption were 1.5 decades off, mostly too high, which only just passes, but is no better than guessing one value for all. The 16 free-energy barriers to a first reaction on metals were 26% off, mostly too low, which misses (rev-vdW-DF2 was 26% off, mostly too low, and misses). The 14 free-energy barriers to a layer's decomposition on metals were 51% off, mostly too high, which misses, and is no better than guessing one value for all (rev-vdW-DF2 was 50% off, and misses). The worst was four times too high, in a perfect layer that left its fragments no free site, and 3 more layers gave no value. The 10 chances that a precursor reacts at a collision were 4.2 decades off, too high in 8, which misses, and is no better than guessing one value for all (rev-vdW-DF2 was 4.0 decades off, too high in 8, and misses). About half of those references are our estimates from the dose that saturates a face, whereas the calculation is for its best site. The 12 chances that H₂ or CH₄ reacts at a collision with a metal were 1.6 decades off, too high in 12, which passes (rev-vdW-DF2 was 1.0 decades off, too high in 10, and passes). The 43 full layers' densities were 27% off, which misses. On metals the outcome was right for 42 of 43 molecules that react on heating, and 18 of 27 that leave whole, which misses. Another 5 of its slowest cases hadn't ended. No rate was checked for a precursor of Mo, Ru or Hf, on a native oxide, or for any precursor on a layer. These are calculated steps on ideal slabs, and no forecast of whether or where a film grows, even where the methods agree. A rule that we built on such steps called 22 of 50 published cases of selective deposition rightly (44%), where always saying “no selectivity” gets 25."], "members": [{"member": "APTES [(3-aminopropyl)triethoxysilane]", "note": "O–H* + APTES → O–Si(OEt)₂(C₃H₈N)* + EtOH. In r²SCAN+rVV10 that rate is 10^0.8 s⁻¹. The bound molecule comes within 2.9 Å of its periodic image, so its energy includes that contact.", "r²SCAN+rVV10": 1.27, "optB88-vdW": 1.3, "HSE06-D3(BJ)": 1.29, "ωB97M-V": 1.4}, {"member": "AcOH [acetic acid]", "note": "OH* + AcOH → OAc* + H₂O. In r²SCAN+rVV10 its products lie 0.27 eV above that top, which can matter more to its rate. In r²SCAN+rVV10 that rate is 10^4.5 s⁻¹. One of the face's protons moved to, or well towards, another atom under the bound molecule. The binding includes that, and no barrier to it was searched for."}, {"member": "BuCCH [1-hexyne]", "note": "O–H* + BuCCH → O–(BuCCH·H)*. Another reaction is quicker, but mostly turns back (OH* + BuCCH → C₆H₉* + H₂O). In r²SCAN+rVV10 that rate is 10^-7.3 s⁻¹. One of the face's protons moved to, or well towards, another atom under the bound molecule. The binding includes that, and no barrier to it was searched for.", "r²SCAN+rVV10": 2.11, "rev-vdW-DF2": 2.15, "optB88-vdW": 2.03, "HSE06-D3(BJ)": 2.15, "ωB97M-V": 2.36}, {"member": "BuCHCH₂ [1-hexene]", "note": "O–H* + BuCHCH₂ → O–(BuCHCH₂·H)*. In r²SCAN+rVV10 that rate is 10^-9.0 s⁻¹.", "r²SCAN+rVV10": 2.29, "rev-vdW-DF2": 2.31, "optB88-vdW": 2.14, "HSE06-D3(BJ)": 2.4, "ωB97M-V": 2.59}, {"member": "BuNH₂ [butylamine]", "note": "OH* + BuNH₂ → C₄H₁₀N* + H₂O. In r²SCAN+rVV10 its products lie 0.49 eV above that top, which can matter more to its rate. Another reaction is quicker, but mostly turns back (BuNH₂ → C₄H₁₀N* + H*, by N–H scission). In r²SCAN+rVV10 that rate is 10^-2.7 s⁻¹.", "rev-vdW-DF2": 1.57, "HSE06-D3(BJ)": 1.58, "ωB97M-V": 1.68}, {"member": "BuPO₃H₂ [butylphosphonic acid]", "note": "OH* + BuPO₃H₂ → O₂P(OH)Bu* + H₂O. In r²SCAN+rVV10 its products lie 0.72 eV above that top, which can matter more to its rate. In r²SCAN+rVV10 that rate is 10^4.3 s⁻¹. Even unreacted, the molecule stays bound for over a second."}, {"member": "CF₃COOH [trifluoroacetic acid]", "note": "OH* + CF₃COOH → O₂CCF₃* + H₂O. One of its bonds parts where no saddle was located, so its saddle is that of another stage. In r²SCAN+rVV10 its products lie 1.09 eV above that top, which can matter more to its rate. In r²SCAN+rVV10 that rate is 10^4.1 s⁻¹.", "optB88-vdW": 0.98}, {"member": "CF₃C₂H₄SH [3,3,3-trifluoropropanethiol]", "note": "OH* + CF₃C₂H₄SH → C₃H₄F₃S* + H₂O. In r²SCAN+rVV10 that rate is 10^-2.0 s⁻¹.", "rev-vdW-DF2": 1.7, "HSE06-D3(BJ)": 1.58}, {"member": "EtI [iodoethane]", "note": "O–H* + EtI → O–C₂H₅* + HI. In r²SCAN+rVV10 that rate is 10^-2.1 s⁻¹.", "r²SCAN+rVV10": 1.57, "rev-vdW-DF2": 1.61, "optB88-vdW": 1.5, "HSE06-D3(BJ)": 1.52}, {"member": "EtOH [ethanol]", "note": "OH* + EtOH → OEt* + H₂O. Another reaction is quicker, but mostly turns back (EtOH → OEt* + H*, by O–H scission). In r²SCAN+rVV10 that rate is 10^1.9 s⁻¹.", "rev-vdW-DF2": 1.24, "optB88-vdW": 1.11, "HSE06-D3(BJ)": 1.22}, {"member": "EtSH [ethanethiol]", "note": "OH* + EtSH → SEt* + H₂O. Another reaction is quicker, but mostly turns back (EtSH → SEt* + H*, by S–H scission). In r²SCAN+rVV10 that rate is 10^-2.3 s⁻¹.", "HSE06-D3(BJ)": 1.57, "ωB97M-V": 1.72}, {"member": "FC₆H₄NH₂ [4-fluoroaniline]", "note": "OH* + FC₆H₄NH₂ → C₆H₅FN* + H₂O. Another reaction is quicker, but mostly turns back (FC₆H₄NH₂ → C₆H₅FN* + H*, by N–H scission). In r²SCAN+rVV10 that rate is 10^-2.8 s⁻¹.", "rev-vdW-DF2": 1.74, "HSE06-D3(BJ)": 1.61, "ωB97M-V": 1.7}, {"member": "HBpin [pinacolborane]", "note": "O–H* + HBpin → O–B(pin)* + H₂. In r²SCAN+rVV10 that rate is 10^3.3 s⁻¹. One of the face's protons moved to, or well towards, another atom under the bound molecule. The binding includes that, and no barrier to it was searched for.", "HSE06-D3(BJ)": 0.99, "ωB97M-V": 1.2}, {"member": "HCOOH [formic acid]", "note": "OH* + HCOOH → O₂CH* + H₂O. In r²SCAN+rVV10 its products lie 1.02 eV above that top, which can matter more to its rate. In r²SCAN+rVV10 that rate is 10^4.0 s⁻¹. One of the face's protons moved to, or well towards, another atom under the bound molecule. The binding includes that, and no barrier to it was searched for.", "rev-vdW-DF2": 1.06, "HSE06-D3(BJ)": 0.97}, {"member": "Hacac [acetylacetone (enol)]", "note": "OH* + Hacac → acac* + H₂O. In r²SCAN+rVV10 its products lie 0.58 eV above that top, which can matter more to its rate. In r²SCAN+rVV10 that rate is 10^4.1 s⁻¹."}, {"member": "HexSH [hexanethiol]", "note": "OH* + HexSH → C₆H₁₃S* + H₂O. Its top is the highest structure on the lowest way through all that DFT's search calculated, and may be no true saddle. Another reaction is quicker, but mostly turns back (HexSH → C₆H₁₃S* + H*, by S–H scission). In r²SCAN+rVV10 that rate is 10^-0.1 s⁻¹. The bound molecule comes within 2.5 Å of its periodic image, so its energy includes that contact.", "rev-vdW-DF2": 1.48, "optB88-vdW": 1.29, "HSE06-D3(BJ)": 1.29, "ωB97M-V": 1.46}, {"member": "Hhfac [hexafluoroacetylacetone (enol)]", "note": "OH* + Hhfac → hfac* + H₂O. In r²SCAN+rVV10 its products lie 0.59 eV above that top, which can matter more to its rate. In r²SCAN+rVV10 that rate is 10^4.2 s⁻¹."}, {"member": "Hthd [2,2,6,6-tetramethyl-3,5-heptanedione (enol)]", "note": "OH* + Hthd → thd* + H₂O. In r²SCAN+rVV10 its products lie 0.45 eV above that top, which can matter more to its rate. In r²SCAN+rVV10 that rate is 10^4.2 s⁻¹. Its cell is the wider one.", "rev-vdW-DF2": 1.0}, {"member": "IMe [1,3-dimethylimidazol-2-ylidene]", "note": "O–H* + IMe → O* and (IMe·H)*. A path with no barrier was found. No value is given, since a reaction is crossed far faster than any lasts, so that the rate would rest on what happens next."}, {"member": "IiPr [1,3-diisopropylimidazol-2-ylidene]", "note": "O–H* + IiPr → O* and (IiPr·H)*. A path with no barrier was found. No value is given, since a reaction is crossed far faster than any lasts, so that the rate would rest on what happens next. Its cell is the wider one."}, {"member": "MeSH [methanethiol]", "note": "OH* + MeSH → SMe* + H₂O. The path rises to its products with no saddle. Another reaction is quicker, but mostly turns back (MeSH → SMe* + H*, by S–H scission). In r²SCAN+rVV10 that rate is 10^-3.0 s⁻¹.", "optB88-vdW": 1.85, "ωB97M-V": 1.72}, {"member": "MeSO₃H [methanesulfonic acid]", "note": "OH* + MeSO₃H → O₃SMe* + H₂O. In r²SCAN+rVV10 that rate is 10^4.4 s⁻¹.", "r²SCAN+rVV10": 0.9, "rev-vdW-DF2": 0.9, "optB88-vdW": 0.9, "HSE06-D3(BJ)": 0.9, "ωB97M-V": 0.9}, {"member": "OctSH [1-octanethiol]", "note": "OH* + OctSH → C₈H₁₇S* + H₂O. Another reaction is quicker, but mostly turns back (OctSH → C₈H₁₇S* + H*, by S–H scission). In r²SCAN+rVV10 that rate is 10^-1.5 s⁻¹. Its cell is the wider one.", "optB88-vdW": 1.4, "HSE06-D3(BJ)": 1.44}, {"member": "PhCOOH [benzoic acid]", "note": "OH* + PhCOOH → C₇H₅O₂* + H₂O. Its top has no imaginary vibration among the atoms that were moved, so it's very flat, or needs more of the face to move. In r²SCAN+rVV10 its products lie 0.38 eV above that top, which can matter more to its rate. In r²SCAN+rVV10 that rate is 10^4.3 s⁻¹. One of the face's protons moved to, or well towards, another atom under the bound molecule. The binding includes that, and no barrier to it was searched for."}, {"member": "PhPO₃H₂ [phenylphosphonic acid]", "note": "PhPO₃H₂ → PC₆H₆O₃* + H*. A path with no barrier was found. In r²SCAN+rVV10 that rate is 10^4.3 s⁻¹. Even unreacted, the molecule stays bound for over a second. One of the face's protons moved to, or well towards, another atom under the bound molecule. The binding includes that, and no barrier to it was searched for."}, {"member": "PhSH [benzenethiol]", "note": "OH* + PhSH → SPh* + H₂O. In r²SCAN+rVV10 its products lie 0.32 eV above that top, which can matter more to its rate. In r²SCAN+rVV10 that rate is 10^-0.4 s⁻¹.", "optB88-vdW": 1.38, "HSE06-D3(BJ)": 1.3, "ωB97M-V": 1.41}, {"member": "Si(nBu)(OH)₃ [butyltrihydroxysilane]", "note": "O–H* + Si(nBu)(OH)₃ → O–Si(nBu)(OH)₂* + H₂O. One of its bonds parts where no saddle was located, so its saddle is that of another stage. Its top is that of an earlier step, on the one way that DFT traced back from its path's start, and another way might be lower. Another reaction is quicker, but mostly turns back (Si(nBu)(OH)₃ → C₄H₁₁O₃Si* + H*, by O–H scission). In r²SCAN+rVV10 that rate is 10^1.6 s⁻¹.", "HSE06-D3(BJ)": 1.24}, {"member": "Si(nPr)Cl₃ [trichloro(propyl)silane]", "note": "O–H* + Si(nPr)Cl₃ → O–Si(nPr)Cl₂* + HCl. Its path starts from a form in which the molecule has made a five-fold adduct. The one way there that DFT traced has a saddle above the rest of its path, at about -0.55 eV in r²SCAN+rVV10. The bound molecule lies behind that too, so it counts in the rate from the gas, but not in the barrier from there. Another way might be lower. In r²SCAN+rVV10 that rate is 10^2.4 s⁻¹. One of the face's protons moved to, or well towards, another atom under the bound molecule. The binding includes that, and no barrier to it was searched for.", "r²SCAN+rVV10": 1.11, "rev-vdW-DF2": 1.22, "optB88-vdW": 1.0, "HSE06-D3(BJ)": 1.0, "ωB97M-V": 1.02}, {"member": "SiH₃(nBu) [butylsilane]", "note": "O–H* + SiH₃(nBu) → O–SiH₂(nBu)* + H₂. In r²SCAN+rVV10 that rate is 10^-2.4 s⁻¹. One of the face's protons moved to, or well towards, another atom under the bound molecule. The binding includes that, and no barrier to it was searched for.", "rev-vdW-DF2": 1.81, "optB88-vdW": 1.69, "HSE06-D3(BJ)": 1.58, "ωB97M-V": 1.81}, {"member": "SiMe₂(C₂H₄CF₃)(NMe₂) [(dimethylamino)dimethyl(3,3,3-trifluoropropyl)silane]", "note": "O–H* + SiMe₂(C₂H₄CF₃)(NMe₂) → O–SiMe₂(C₂H₄CF₃)* + HNMe₂. A stretch of its way has no located saddle, and a higher one may lie there. One of its bonds parts where no saddle was located, so its saddle is that of another stage. In r²SCAN+rVV10 that rate is 10^-0.6 s⁻¹.", "r²SCAN+rVV10": 1.42, "rev-vdW-DF2": 1.61, "optB88-vdW": 1.29, "HSE06-D3(BJ)": 1.55}, {"member": "SiMe₂(NMe₂)₂ [bis(dimethylamino)dimethylsilane]", "note": "O–H* + SiMe₂(NMe₂)₂ → O–SiMe₂(NMe₂)* + HNMe₂. In r²SCAN+rVV10 that rate is 10^-0.3 s⁻¹.", "r²SCAN+rVV10": 1.38, "rev-vdW-DF2": 1.47, "optB88-vdW": 1.25, "HSE06-D3(BJ)": 1.5, "ωB97M-V": 1.41}, {"member": "SiMe₂(nBu)(NMe₂) [butyl(dimethylamino)dimethylsilane]", "note": "O–H* + SiMe₂(nBu)(NMe₂) → O–SiMe₂(nBu)* + HNMe₂. Another proposed path, which might be lower, came to nothing in DFT. In r²SCAN+rVV10 that rate is 10^-2.0 s⁻¹. Its cell is the wider one.", "rev-vdW-DF2": 1.69, "optB88-vdW": 1.41, "HSE06-D3(BJ)": 1.54, "ωB97M-V": 1.53}, {"member": "SiMe₂(nOct)(NMe₂) [(dimethylamino)dimethyl(octyl)silane]", "note": "O–H* + SiMe₂(nOct)(NMe₂) → O–SiMe₂(nOct)* + HNMe₂. Another proposed path, which might be lower, came to nothing in DFT. In r²SCAN+rVV10 that rate is 10^-1.3 s⁻¹. Its cell is the wider one. The bound molecule comes within 2.6 Å of its periodic image, so its energy includes that contact.", "r²SCAN+rVV10": 1.49, "rev-vdW-DF2": 1.64, "optB88-vdW": 1.3, "HSE06-D3(BJ)": 1.45, "ωB97M-V": 1.45}, {"member": "SiMe₂(tBu)(NMe₂) [(tert-butyl)(dimethylamino)dimethylsilane]", "note": "O–H* + SiMe₂(tBu)(NMe₂) → O–SiMe₂(tBu)* + HNMe₂. Its saddle is very loose, or another motion's. In r²SCAN+rVV10 that rate is 10^-6.8 s⁻¹.", "r²SCAN+rVV10": 2.06, "rev-vdW-DF2": 2.16, "optB88-vdW": 1.89, "HSE06-D3(BJ)": 2.09}, {"member": "SiMe₂Cl₂ [dichlorodimethylsilane]", "note": "O–H* + SiMe₂Cl₂ → O–SiMe₂Cl* + HCl. Its path starts from a form in which the molecule has made a five-fold adduct. The one way there that DFT traced has a saddle above the rest of its path, at about -0.26 eV in r²SCAN+rVV10. The bound molecule lies behind that too, so it counts in the rate from the gas, but not in the barrier from there. Another way might be lower. In r²SCAN+rVV10 its products lie 0.32 eV above that top, which can matter more to its rate. In r²SCAN+rVV10 that rate is 10^0.5 s⁻¹.", "r²SCAN+rVV10": 1.3, "rev-vdW-DF2": 1.41, "optB88-vdW": 1.22}, {"member": "SiMe₃(NEt₂) [(diethylamino)trimethylsilane]", "note": "O–H* + SiMe₃(NEt₂) → O–SiMe₃* + HNEt₂. In r²SCAN+rVV10 that rate is 10^-3.2 s⁻¹.", "r²SCAN+rVV10": 1.68, "rev-vdW-DF2": 1.77, "optB88-vdW": 1.52, "HSE06-D3(BJ)": 1.69, "ωB97M-V": 1.62}, {"member": "SiMe₃(NHSiMe₃) [hexamethyldisilazane]", "note": "O–H* + SiMe₃(NHSiMe₃) → O–SiMe₃* + SiMe₃(NH₂). Another proposed path, which might be lower, came to nothing in DFT. In r²SCAN+rVV10 that rate is 10^-4.8 s⁻¹.", "r²SCAN+rVV10": 1.85, "rev-vdW-DF2": 1.96, "HSE06-D3(BJ)": 1.79, "ωB97M-V": 1.8}, {"member": "SiMe₃(NMe₂) [(dimethylamino)trimethylsilane]", "note": "O–H* + SiMe₃(NMe₂) → O–SiMe₃* + HNMe₂. Its saddle is very loose, or another motion's. In r²SCAN+rVV10 that rate is 10^-0.5 s⁻¹.", "r²SCAN+rVV10": 1.41, "rev-vdW-DF2": 1.5, "optB88-vdW": 1.29}, {"member": "SiMe₃(OMe) [methoxytrimethylsilane]", "note": "O–H* + SiMe₃(OMe) → O–SiMe₃* + MeOH. Another reaction is quicker, but mostly turns back (SiMe₃(OMe) → SiMe₃* + OMe*). In r²SCAN+rVV10 that rate is 10^-4.4 s⁻¹.", "r²SCAN+rVV10": 1.81, "rev-vdW-DF2": 1.98, "optB88-vdW": 1.73, "HSE06-D3(BJ)": 1.78, "ωB97M-V": 1.74}, {"member": "SiMe₃Cl [chlorotrimethylsilane]", "note": "O–H* + SiMe₃Cl → O–SiMe₃* + HCl. In r²SCAN+rVV10 that rate is 10^0.4 s⁻¹.", "r²SCAN+rVV10": 1.31, "rev-vdW-DF2": 1.46, "HSE06-D3(BJ)": 1.22, "ωB97M-V": 1.38}, {"member": "SiPh(OMe)₃ [trimethoxy(phenyl)silane]", "note": "O–H* + SiPh(OMe)₃ → O–SiPh(OMe)₂* + MeOH. Its saddle is DFT's version of a proposed path's top, and wasn't joined to the reactants and the product, so a higher one may lie on the way. Another reaction is quicker, but mostly turns back (SiPh(OMe)₃ → SiPh(OMe)₂* + OMe*, with one of the face's OH pulled off it and onto the Si, so that the unit has no bond to the face). In r²SCAN+rVV10 that rate is 10^-0.7 s⁻¹. Its cell is the wider one.", "r²SCAN+rVV10": 1.42, "rev-vdW-DF2": 1.61, "HSE06-D3(BJ)": 1.42}, {"member": "acetone", "note": "acetone → acetone*, bound by its C and its O, with one of the face's OH pulled off it and onto the C in the product's settled form. Another reaction is quicker, but mostly turns back (acetone → C₃H₅O* + H*, as an enolate). No value is given, since a reaction is crossed far faster than any lasts, so that the rate would rest on what happens next. One of the face's protons moved to, or well towards, another atom under the bound molecule. The binding includes that, and no barrier to it was searched for."}, {"member": "aniline", "note": "OH* + aniline → NHPh* + H₂O. Another reaction is quicker, but mostly turns back (aniline → NHPh* + H*, by N–H scission). In r²SCAN+rVV10 that rate is 10^-2.4 s⁻¹.", "rev-vdW-DF2": 1.7, "optB88-vdW": 1.57, "HSE06-D3(BJ)": 1.58, "ωB97M-V": 1.71}, {"member": "benzaldehyde", "note": "O–H* + benzaldehyde → O–(benzaldehyde·H)*. A path with no barrier was found. Its path starts from a shallow minimum 1.08 eV above the bound molecule in r²SCAN+rVV10, so a molecule that has settled needs at least that much. No value is given, since a reaction is crossed far faster than any lasts, so that the rate would rest on what happens next."}, {"member": "ethanedithiol [1,2-ethanedithiol]", "note": "OH* + ethanedithiol → C₂H₅S₂* + H₂O. In r²SCAN+rVV10 its products lie 0.34 eV above that top, which can matter more to its rate. In r²SCAN+rVV10 that rate is 10^1.8 s⁻¹.", "rev-vdW-DF2": 1.25, "optB88-vdW": 1.17, "HSE06-D3(BJ)": 1.1, "ωB97M-V": 1.31}, {"member": "hexyne [3-hexyne]", "note": "O–H* + hexyne → O–(hexyne·H)*. Another proposed path, which might be lower, came to nothing in DFT. In r²SCAN+rVV10 that rate is 10^-10.0 s⁻¹. One of the face's protons moved to, or well towards, another atom under the bound molecule. The binding includes that, and no barrier to it was searched for.", "r²SCAN+rVV10": 2.4, "rev-vdW-DF2": 2.37, "optB88-vdW": 2.25, "HSE06-D3(BJ)": 2.53, "ωB97M-V": 2.75}, {"member": "iPrOH [isopropanol]", "note": "OH* + iPrOH → OiPr* + H₂O. Another reaction is quicker, but mostly turns back (iPrOH → OiPr* + H*, by O–H scission). In r²SCAN+rVV10 that rate is 10^1.6 s⁻¹.", "rev-vdW-DF2": 1.28, "optB88-vdW": 1.14, "HSE06-D3(BJ)": 1.25}, {"member": "imidazole", "note": "OH* + imidazole → N₂C₃H₃* + H₂O. In r²SCAN+rVV10 its products lie 1.02 eV above that top, which can matter more to its rate. In r²SCAN+rVV10 that rate is 10^-6.7 s⁻¹.", "rev-vdW-DF2": 2.02, "ωB97M-V": 1.99}, {"member": "nPrCOOH [butanoic acid]", "note": "OH* + nPrCOOH → C₄H₇O₂* + H₂O. In r²SCAN+rVV10 its products lie 0.24 eV above that top, which can matter more to its rate. In r²SCAN+rVV10 that rate is 10^4.4 s⁻¹.", "r²SCAN+rVV10": 0.9, "rev-vdW-DF2": 0.9, "optB88-vdW": 0.9, "HSE06-D3(BJ)": 0.9, "ωB97M-V": 0.9}, {"member": "phenol", "note": "OH* + phenol → OPh* + H₂O. In r²SCAN+rVV10 that rate is 10^3.4 s⁻¹. One of the face's protons moved to, or well towards, another atom under the bound molecule. The binding includes that, and no barrier to it was searched for.", "r²SCAN+rVV10": 1.0, "rev-vdW-DF2": 1.12, "optB88-vdW": 0.98, "HSE06-D3(BJ)": 1.03, "ωB97M-V": 1.05}]}]}